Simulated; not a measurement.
{"formula": "Cs2Se5", "space_group": "P2_12_12_1", "property": "spin–orbit splittings at the band edges", "method": {"name": "r²SCAN with spin–orbit coupling", "program": "dft", "known_error": "In our tests on 11 semiconductors with no atom heavier than tellurium, r²SCAN's split-off energies were typically 5% under the measured ones (in Carrier and Wei, arXiv:cond-mat/0403409), while its gaps are usually too narrow, and its spin splittings have had only one test against measurement (Sakano et al., arXiv:1205.3005)."}, "notes": ["The bands, and so the gap, were made self-consistent with spin–orbit coupling, with no atom moved.", "Coordinates of k are in the reciprocal axes of the conventional cell.", "The remaining notes are on the crystal's structure and ground state.", "The gap in r²SCAN+rVV10 is typically 20 to 30% too narrow, by our tests."], "values": {"r²SCAN_gap_without_the_coupling_eV": 1.13, "r²SCAN_gap_with_the_coupling_eV": 1.09, "valence_top_at": "near k = (0.06, 0, 0)", "conduction_bottom_at": "near k = (0, 0.13, 0)", "valence_spin_splitting_meV": 22, "valence_spin_splitting_coefficient_α_eV_Å": 0.23, "conduction_spin_splitting_meV": 20, "conduction_spin_splitting_coefficient_α_eV_Å": 0.15}, "structure": {"cell": {"a": 7.037, "b": 7.422, "c": 18.608}, "sites": [["Cs", "4a", 0.0832, 0.252, 0.1591], ["Cs", "4a", 0.1132, 0.4178, 0.5135], ["Se", "4a", 0.0416, 0.6232, 0.7994], ["Se", "4a", 0.0661, 0.7553, 0.1605], ["Se", "4a", 0.0727, 0.3695, 0.8764], ["Se", "4a", 0.0981, 0.9229, 0.5183], ["Se", "4a", 0.2519, 0.8463, 0.8473]], "relaxed_in": "r²SCAN+rVV10", "starting_structure": "a calculated one from the Materials Project"}, "ground_state": {"method": "r²SCAN+rVV10", "program": "dft", "energy_above_hull_meV_per_atom": 0, "magnetic_order": "none"}, "notes_on_the_results": {"notes": ["Without the coupling, neither edge is a threefold level that lies clear of the other bands, so no split-off energy is given.", "Spins at the valence edge: the band's two branches lie 22 meV apart. The edge lies 0.056 Å⁻¹ from Γ, where time reversal makes them meet, and 7.9 meV higher than the band there. Near Γ they part by 2αk, with a linear coefficient α of 0.23 eV Å along [1 0 0], 0.15 along [0 1 0], and 0.09 at right angles to both. The spins point towards the point or away from it, in a radial pattern, one way where k lies along [0 1 0] and the other way where it lies across that. Their component along any one axis makes up at most 65% of their squared length, with each direction of k weighted by its splitting squared. Rashba's pattern makes up 0% of the spins' squared length, with the same weights.", "Spins at the conduction edge: the band's two branches lie 20 meV apart. The edge lies 0.106 Å⁻¹ from Γ, where time reversal makes them meet, and 8.3 meV lower than the band there. Near Γ they part by 2αk, with a linear coefficient α of 0.15 eV Å along [1 0 0], 0.11 along [0 1 0], and 0.05 at right angles to both. The spins point towards the point or away from it, in a radial pattern, one way where k lies along [0 0 1] and the other way where it lies across that. Their component along any one axis makes up at most 60% of their squared length, with each direction of k weighted by its splitting squared. Rashba's pattern makes up 0% of the spins' squared length, with the same weights."]}, "run_times": {"this_property": ["r²SCAN single point, 2 runs (28 atoms): 29 s (12 k-points) and 66 s (48 k-points) on 4 vCPUs.", "r²SCAN single point with band energies (28 atoms, 12 k-points, bands at 33 k-points): 2.2 min on 4 vCPUs (Intel Xeon 6975P-C).", "r²SCAN single point with band energies (28 atoms, 12 k-points, bands at 4 k-points): 11 s on 16 vCPUs (AMD EPYC).", "r²SCAN+SOC single point with band energies (28 atoms, 12 k-points, with a search for the band edges over many further k-points): 8.0 min on 16 vCPUs (AMD EPYC).", "Together these used 2.4 vCPU-hours."]}}